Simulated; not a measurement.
{"formula": "Zr5C4O", "space_group": "R-3m", "property": "surface energy and work function", "of": {"face": "(1 0 -1 10)", "termination": "Zr5C4O, with Zr5C4O at 2.35 Å beneath it as cut"}, "method": {"name": "r²SCAN on a slab", "program": "dft", "known_error": "In our r²SCAN tests, work functions were 0.2 eV too low on average and up to 0.7 (37 faces of 16 crystals), and five elements' mean surface energies within 21% of measurement; compounds' are untested."}, "notes": ["The surface stress is rough: in our test on one face of a metal, it went from 0.8 to 1.9 N/m with the mesh and the thickness.", "The cut breaks 14.5 Zr–C (2.25 to 2.42 Å) and 3.6 Zr–O (2.40 Å) bonds per nm², for the two new faces together.", "The slab is bare and stoichiometric. A learned potential (PET-OMat) chose its cut and starting positions, from which r²SCAN relaxed it. A reconstruction may have been missed, and no other thickness was tried."], "values": {"surface_energy_J_per_m2": 1.63, "work_function_eV": 3.01, "tensile_surface_stress_averaged_over_directions_N_per_m": 2.4, "outer_atoms_move_out_from_slab_middle_A": {"Zr": {"least": -0.19, "greatest": -0.04}, "C": 0.0, "O": -0.07}}, "structure": {"cell": {"a": 3.325, "c": 40.561}, "sites": [["Zr", "3a", 0, 0, 0], ["Zr", "6c", 0, 0, 0.2023], ["Zr", "6c", 0, 0, 0.3993], ["C", "6c", 0, 0, 0.1021], ["C", "6c", 0, 0, 0.2996], ["O", "3b", 0, 0, 0.5]], "relaxed_in": "r²SCAN", "starting_structure": "a calculated one, made by putting other elements into a structure from the Materials Project or the Crystallography Open Database and relaxing it with the learned potential PET-OMat", "slab": {"atoms": 50, "thickness_A": 11.7, "surface_cell": {"a": 3.33, "b": 16.58, "gamma": 90.0}}}, "ground_state": {"method": "r²SCAN", "program": "dft", "energy_above_hull_meV_per_atom": 49, "magnetic_order": "none"}, "notes_on_the_results": {"notes": ["The remaining notes are on the crystal's structure and ground state.", "Another structure of this formula, one from Alexandria in space group Immm, lies 36 meV per atom below the crystal."]}, "run_times": {"this_property": ["The learned potential PET-OMat, first guess at the structure, which DFT may not use (10 atoms): 14 s on 4 vCPUs (AMD EPYC).", "The learned potential PET-OMat, screening and relaxations of candidate slabs, 3 runs (at most 112 atoms): from 29 s (1 face) to 1.7 min (14 faces) on 16 vCPUs, summing to 3.3 min.", "r²SCAN relaxation in a fixed cell, 2 runs (cell with vacuum, 5 steps): 15 s (10 atoms, 121 k-points) and 41 s (20 atoms, 77 k-points) on 4 vCPUs (Intel Xeon 6975P-C).", "r²SCAN single point, 4 runs: from 22 s (10 atoms, 289 k-points, cell with vacuum) to 5.2 min (20 atoms, 850 k-points) on 4 vCPUs (Intel Xeon), summing to 7.8 min.", "r²SCAN relaxation in a fixed cell, 3 runs (cell with vacuum): from 69 s (40 atoms, 33 k-points, 7 steps) to 4.2 min (80 atoms, 18 k-points, 7 steps) on 16 vCPUs, summing to 6.6 min.", "r²SCAN single point, 6 runs: from 35 s (10 atoms, 1,564 k-points) to 1.7 min (80 atoms, 36 k-points, cell with vacuum) on 16 vCPUs, summing to 7.2 min.", "Together these used 5.2 vCPU-hours.", "These runs were for 5 cuts of its faces together."]}}